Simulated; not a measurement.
{"material": "amorphous Ge₂₄As₂₀Te₅₆", "family": "selector and phase-change alloys", "design": {"base": "Te", "second": "Ge", "second_percent": 24, "third": "As", "third_percent": 20, "fourth": null, "fourth_percent": 0}, "nominal_atomic_percent": {"As": 20.0, "Ge": 24.0, "Te": 56.0}, "method": "One cell of this glass, which learned potentials quenched from the melt and DFT then relaxed. One cell's values scatter about the glass's. The melts were cooled under a load, which was chosen to bring six trial glasses near their measured densities. So fast a quench leaves more disorder than a real glass has, and the composition may really crystallise or unmix. VASP then calculated the cells in r²SCAN+rVV10 at one k-point, without spin. A learned potential proposes how the ions follow a strain or a field, and directions in which it slides are pinned. That can leave one cell's modulus a fifth too high. The moduli are Voigt's averages, an upper bound. Neighbours are counted within 0.4 Å of the sum of their covalent radii but not across four-membered rings, and their means are over the atoms. The mean bond length averages each kind of bond's median. The formation energy is from the elements' crystals and molecules, with no correction. The electrons' responses are plain r²SCAN's. The spectrum is of independent electrons on a finer mesh, with the empty bands raised by HSE06's shift. Tauc's line is fitted where α is 100,000 to 400,000 per cm. The index is at 1550 nm, from that spectrum alone. The index leaves out the defects' absorption, below the Tauc gap or under 0.25 eV in r²SCAN. A nearly gapless cell's index can be a fifth from the others'.", "check_against_measurements": {"summary": "Against measurements on chalcogenide films and glasses, this method's mean error, and its root-mean-square error in a change, were: density 3% low and 4% (32 cases, and 1 with no value); Young's modulus 14% low and 20% (32 cases); index 7% high and 11% (18 cases); dielectric constant κ 4% high and 24% (8 cases, and 2 with no value); Tauc gap 22% low and 29% (27 cases). Over amorphous materials of all sorts, they were 1% high and 2% for 50 bond lengths, and 1% high and 13% for 53 coordination numbers. Between like materials the Tauc gap did no better than predicting no change. There were too few cases to judge dielectric constant κ. No formation energy or thermal conductivity was compared.", "properties": {"density": {"bar": "met", "least_change_taken_as_resolved": "10%"}, "Young's modulus": {"bar": "missed, with an error in a change of 20%, against a bar of 13% and 44% for predicting no change", "least_change_taken_as_resolved": "22%"}, "refractive index": {"bar": "missed, with an error in a change of 11%, against a bar of 3.5% and 22% for predicting no change", "least_change_taken_as_resolved": "13%"}, "mean bond length": {"bar": "missed, with an error in a change of 2.7% among films, against a bar of 2% and 22% for predicting no change", "least_change_taken_as_resolved": "4%"}, "mean coordination number": {"bar": "missed, with an error in a change of 13% (15% among films), against a bar of 10% and 69% for predicting no change", "least_change_taken_as_resolved": "17%"}}, "failed": {"Tauc gap, between like materials": "an error in a change of 29%, against a bar of 9% and 24% for predicting no change"}}, "atoms_in_the_cell": {"As": 20, "Ge": 24, "Te": 56}, "density_g_per_cm3": 5.269, "youngs_modulus_gpa": 21.142, "mean_coordination": 2.72, "mean_bond_length_angstrom": 2.631, "formation_energy_ev_per_atom": 0.073, "bulk_modulus_gpa": 16.466, "shear_modulus_gpa": 8.22, "failures": [], "structure_from_the_learned_potential": {"cubic_cell_side_angstrom": 14.741, "positions_angstrom": {"As": [[12.858, 12.791, 6.663], [3.414, 10.799, 1.856], [3.099, 0.403, 8.699], [4.391, 3.602, 6.225], [11.861, 8.522, 5.274], [2.892, 8.11, 14.703], [1.604, 12.045, 3.047], [0.816, 9.213, 11.848], [6.39, 7.934, 2.979], [0.204, 5.851, 13.945], [4.621, 10.791, 12.923], [12.059, 12.356, 13.06], [4.426, 13.069, 1.95], [2.379, 7.359, 12.407], [4.894, 0.288, 11.719], [8.716, 14.326, 11.926], [4.533, 1.979, 9.917], [9.421, 11.359, 10.911], [10.088, 3.433, 12.232], [2.561, 10.534, 14.309]], "Ge": [[0.36, 13.038, 9.411], [0.338, 13.303, 12.585], [0.172, 6.103, 3.234], [5.92, 9.831, 4.481], [2.786, 1.82, 6.758], [9.641, 13.886, 5.627], [9.643, 3.185, 14.677], [12.706, 4.928, 14.061], [0.986, 8.478, 9.537], [3.115, 3.81, 4.142], [12.107, 4.742, 6.707], [7.745, 11.771, 0.743], [9.74, 5.952, 3.486], [12.729, 6.288, 10.314], [12.975, 12.403, 4.247], [0.192, 13.067, 1.328], [9.745, 9.639, 4.521], [9.264, 5.344, 0.999], [6.059, 13.654, 9.962], [10.675, 0.998, 12.177], [7.056, 1.232, 12.616], [4.23, 8.71, 11.516], [8.522, 3.032, 5.287], [2.886, 7.164, 5.622]], "Te": [[2.391, 12.603, 10.958], [9.919, 8.971, 9.932], [12.119, 2.971, 0.913], [11.955, 14.727, 14.199], [7.016, 6.14, 14.605], [7.542, 3.516, 11.551], [4.205, 1.88, 2.772], [13.542, 14.573, 2.947], [6.387, 9.659, 14.539], [5.797, 13.422, 14.522], [8.652, 12.48, 7.608], [6.059, 7.168, 10.397], [11.773, 0.148, 10.003], [3.453, 9.186, 9.06], [11.832, 0.444, 6.184], [12.207, 7.195, 2.989], [7.832, 9.679, 6.374], [3.808, 5.729, 7.623], [13.278, 3.944, 11.724], [7.006, 4.305, 3.597], [10.354, 12.119, 3.628], [6.989, 6.634, 5.2], [0.464, 5.982, 9.308], [0.476, 3.266, 4.218], [10.883, 6.778, 14.202], [0.432, 7.897, 0.933], [10.609, 6.921, 6.896], [8.805, 8.725, 2.236], [14.485, 0.606, 10.568], [10.513, 3.62, 8.577], [9.762, 10.946, 13.522], [8.52, 7.269, 11.633], [7.935, 3.913, 7.654], [0.298, 7.12, 5.722], [3.517, 3.705, 13.176], [3.531, 9.711, 5.502], [2.224, 3.019, 10.528], [7.777, 0.641, 4.589], [3.411, 6.217, 3.24], [14.492, 10.338, 3.75], [6.345, 12.276, 3.668], [4.911, 13.585, 7.626], [13.145, 11.356, 9.981], [13.926, 9.594, 8.039], [0.376, 2.796, 6.937], [2.971, 0.193, 4.707], [10.941, 3.567, 4.486], [13.322, 11.205, 0.3], [6.845, 11.174, 10.365], [1.37, 3.662, 0.175], [1.744, 14.447, 14.547], [5.031, 4.468, 0.795], [7.849, 1.31, 0.419], [0.683, 13.203, 6.827], [13.243, 8.162, 12.275], [8.332, 0.203, 9.386]]}}, "structure_relaxed_by_dft": {"cubic_cell_side_angstrom": 14.848, "positions_angstrom": {"As": [[12.888, 12.956, 6.794], [3.402, 11.145, 1.716], [3.127, 0.316, 8.74], [4.306, 3.411, 6.329], [11.933, 8.639, 5.345], [2.939, 8.128, 14.829], [1.514, 12.056, 3.042], [0.824, 8.955, 11.923], [6.352, 8.263, 3.125], [0.377, 5.63, 14.476], [4.786, 10.789, 12.897], [12.193, 12.501, 13.096], [3.694, 13.607, 1.314], [2.495, 7.209, 12.583], [5.035, 0.429, 11.584], [8.929, 14.59, 11.717], [4.816, 1.921, 9.575], [9.576, 11.59, 10.879], [10.259, 3.406, 12.237], [2.737, 10.518, 14.285]], "Ge": [[0.422, 12.961, 9.677], [0.889, 11.51, 12.79], [0.428, 6.112, 3.405], [5.925, 10.202, 4.582], [2.623, 1.67, 6.765], [9.705, 14.08, 5.633], [9.81, 3.245, 14.702], [12.812, 5.153, 14.496], [0.91, 8.259, 9.589], [3.038, 3.772, 4.255], [12.266, 4.918, 6.65], [7.489, 12.076, 0.982], [9.801, 5.984, 3.515], [12.505, 6.495, 10.479], [13.031, 12.532, 4.357], [0.037, 13.052, 1.349], [9.807, 9.809, 4.598], [9.303, 5.36, 1.03], [6.174, 13.83, 9.879], [10.976, 1.055, 12.073], [7.216, 1.383, 12.463], [4.343, 8.578, 11.581], [8.567, 3.142, 5.375], [3.131, 7.199, 5.814]], "Te": [[2.651, 12.239, 10.795], [10.001, 9.139, 9.946], [12.229, 2.978, 0.969], [12.12, 0.059, 14.197], [7.041, 6.346, 0.093], [6.983, 3.876, 11.705], [4.24, 1.849, 2.932], [13.566, 14.662, 2.943], [6.488, 9.813, 14.685], [5.659, 13.605, 14.456], [8.68, 12.597, 7.59], [6.253, 7.159, 10.422], [12.469, 0.854, 9.908], [3.411, 8.791, 9.092], [11.921, 0.512, 6.22], [12.224, 7.33, 3.117], [7.883, 9.867, 6.447], [3.587, 5.353, 7.96], [12.795, 4.162, 12.031], [6.887, 4.435, 3.808], [10.415, 12.294, 3.681], [6.762, 6.855, 5.299], [0.122, 5.79, 9.581], [0.427, 3.21, 4.179], [10.938, 6.962, 14.496], [0.512, 7.934, 1.044], [10.58, 6.988, 6.858], [8.798, 8.904, 2.341], [0.034, 0.268, 11.066], [10.722, 3.635, 8.544], [9.872, 11.271, 13.473], [8.649, 7.549, 11.756], [8.119, 4.09, 7.764], [0.434, 7.232, 5.883], [4.429, 3.934, 12.839], [3.491, 9.878, 5.412], [2.806, 3.489, 10.191], [7.78, 0.736, 4.716], [3.298, 6.193, 3.29], [14.484, 10.394, 3.841], [6.203, 12.512, 3.493], [4.921, 13.617, 7.579], [13.33, 11.286, 10.226], [14.064, 9.571, 8.136], [0.252, 2.729, 6.976], [2.843, 0.102, 4.662], [10.994, 3.631, 4.517], [13.251, 11.235, 0.321], [6.983, 11.371, 10.451], [1.184, 3.583, 0.943], [1.65, 14.211, 14.502], [5.113, 4.471, 0.713], [8.003, 1.304, 0.17], [0.603, 13.284, 7.05], [13.303, 8.153, 12.54], [8.427, 0.309, 9.194]]}}, "run_times": ["melt and quench on a learned NEP in LAMMPS, and an anneal on PET-MAD-S 1.6, 6 runs (100 atoms): 844 to 1,467 s each on 4 vCPUs (AMD EPYC, Intel Xeon).", "r²SCAN+rVV10 relaxation in VASP, 6 runs (100 atoms): 432 to 2,055 s each on 16 vCPUs (AMD EPYC, Intel Xeon).", "r²SCAN response to a field in VASP, 4 runs (100 atoms): 2,356 to 4,354 s each on 16 vCPUs (AMD EPYC, Intel Xeon).", "r²SCAN+rVV10 force constants in VASP, 4 runs (100 atoms): 499 to 573 s each on 16 vCPUs (AMD EPYC).", "r²SCAN+rVV10 elastic constants in VASP, 6 runs (100 atoms): 630 to 1,371 s each on 16 vCPUs (AMD EPYC).", "HSE06 levels in VASP, 4 runs (100 atoms): 194 to 281 s each on 16 vCPUs (AMD EPYC).", "r²SCAN optical spectrum in VASP, 4 runs (100 atoms): 412 to 1,567 s each on 16 vCPUs (AMD EPYC)."]}